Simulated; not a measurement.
{"formula": "Li3NiCoMnO6", "space_group": "C2", "property": "the optical frequencies, with the atoms that move in each", "method": {"name": "lattice dynamics at Γ, starting from the crystal as relaxed in rVV10", "program": "VASP 6.6.1", "run_in": "rVV10", "as_run": ["VASP calculated the vibrations at Γ from displacements in rVV10, for the relaxed crystal, in its magnetic order."], "in_general": "The harmonic frequencies at the zone centre of the primitive cell are calculated in the ground state's own method and magnetic order, for a metal or an insulator. They leave out the longitudinal shift, anharmonicity and the rest of the zone, so they can't show that a crystal is stable. Against 15 or more crystals' measurements, r²SCAN's and HSE06's highest frequency was typically 2 or 3% off, more if soft. Our DFT code gives the force constants, or VASP the forces on displaced atoms, from which our own scripts take them. The scripts impose the crystal's symmetry and the acoustic sum rule, and find the modes.", "caveats": ["The real crystal has Ni, Co and Mn mixed on one site. This is an ordered model of it."]}, "notes": ["VASP calculated the vibrations at Γ from displacements in rVV10, for the relaxed crystal, in its magnetic order."], "values": {"lowest_optical_vibration_at_Γ_in_cm⁻¹": 171, "highest_vibration_at_Γ_without_the_longitudinal_shift_in_cm⁻¹": 566}, "structure": {"cell": {"a": 5.024, "b": 8.698, "c": 5.032, "beta": 109.57}, "sites": [["Li", "2a", 0, 0, 0], ["Li", "2a", 0, 0.3308, 0], ["Li", "2a", 0, 0.6714, 0], ["Ni", "2b", 0, 0.1662, 0.5], ["Co", "2b", 0, 0.8331, 0.5], ["Mn", "2b", 0, 0.4997, 0.5], ["O", "4c", 0.2248, 0.6649, 0.7285], ["O", "4c", 0.2468, 0.4913, 0.2755], ["O", "4c", 0.249, 0.343, 0.7254]], "relaxed_in": "rVV10", "starting_structure": "a calculated one from the Materials Project"}, "notes_on_the_results": {"notes": ["Optical vibrations at Γ in cm⁻¹, each with the element that has the largest share of its kinetic energy: 171 (59% Ni), 193 (82% Li), 210 (92% Li), 236 (34% Mn), 258 (67% Ni), 266 (65% Ni), 293 (44% Li), 298 (54% Li), 304 (38% Mn), 324 (73% Li), 329 (87% Li), 352 (59% Li), 358 (47% Li), 364 (76% O), 367 (56% O), 374 (69% O), 388 (73% Li), 402 (51% Li), 415 (85% O), 419 (82% O), 427 (75% O), 435 (91% O), 440 (87% O), 462 (72% O), 466 (65% O), 471 (98% O), 475 (94% O), 490 (96% O), 504 (76% O), 506 (80% O), 520 (37% O), 525 (99% O), 566 (100% O). In a polar crystal these are the transverse frequencies.", "Each element's frequency in cm⁻¹, if one of its atoms moved in every primitive cell, all in step, with the other atoms held, as a root mean square over sites and directions: Li 329, Ni 240, Co 333, Mn 321 and O 433. The root mean square of all the frequencies at Γ, with the three acoustic ones as zero, is 379 cm⁻¹."]}, "run_times": {"this_calculation": ["VASP, rVV10 forces in one displaced cell for Γ phonons, 54 runs (12 atoms, 6×6×6 k-mesh, spin-polarised): 4.0 to 8.1 min each on 16 vCPUs, summing to 5.5 h."]}}